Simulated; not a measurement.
{"formula": "KAuI6", "space_group": "P-1", "property": "effective masses", "method": {"name": "r²SCAN+rVV10 without spin–orbit coupling or phonons, as the bare bands' conductivity masses, averaged over each edge's carriers at 300 K", "program": "The DFT code and BoltzTraP2 26.3.1", "known_error": "We have no test on the edges of a gap that may lie between d levels, whose masses depend strongly on the functional."}, "notes": ["A carrier's mass is the harmonic mean over directions.", "The distance to the next band is the least at one k-point, among the states within 0.1 eV of the edge.", "Spin–orbit coupling on its heavy atoms can change the masses markedly.", "Coordinates of k are in the reciprocal axes of the conventional cell.", "The remaining notes are on the crystal's structure and ground state.", "With spin–orbit coupling a gap in r²SCAN+rVV10 is usually too narrow, so it needn't be nearer the real one than the gap without."], "caution": "The crystal's structure or ground state is in some doubt; see the notes after the results.", "structure": {"cell": {"a": 5.605, "b": 8.042, "c": 7.585, "alpha": 97.65, "beta": 105.49, "gamma": 94.06}, "sites": [["K", "1a", 0, 0, 0], ["Au", "1e", 0.5, 0.5, 0], ["I", "2i", 0.2147, 0.1161, 0.5729], ["I", "2i", 0.2588, 0.6291, 0.2346], ["I", "2i", 0.4077, 0.7542, 0.8116]], "relaxed_in": "r²SCAN+rVV10", "starting_structure": "a calculated one from the Alexandria database"}, "values": {"electron_mass_mₑ": 0.78, "electron_masses_by_direction_mₑ": {"at 11° from [1−10]": 0.41, "at 16° from c": 0.78, "at 23° from [111]": 7.2}, "electron_density_of_states_mass_mₑ": 1.7, "effective_density_of_conduction_states_at_300_K_per_cm3": 5.3e+19, "conduction_bottom_at": "near k = (−0.09, 0.37, 0.44)", "distance_to_the_next_conduction_band_eV": 0.87, "hole_mass_mₑ": 1.5, "hole_masses_by_direction_mₑ": {"at 14° from [10−1]": 0.96, "at 28° from [111]": 1.6, "at 14° from [1−11]": 3.3}, "hole_density_of_states_mass_mₑ": 1.8, "effective_density_of_valence_states_at_300_K_per_cm3": 6.2e+19, "valence_top_at": "zone-boundary point k = (0.5, −0.5, 0)", "distance_to_the_next_valence_band_eV": 0.1}, "ground_state": {"method": "r²SCAN+rVV10", "program": "dft", "energy_above_hull_meV_per_atom": 10, "magnetic_order": "none"}, "notes_on_the_results": {"notes": ["The remaining notes are on the crystal's structure and ground state.", "The crystal's relaxation moved far from the starting structure.", "In our tests on compounds of Rh, Ir, Pd, Pt or Au with oxygen or a halogen, so narrow a gap in r²SCAN+rVV10 was typically 45 to 65% narrower than HSE06's, which may itself be too wide."]}, "run_times": {"this_property": ["r²SCAN+rVV10 single point with band energies, 5 runs (8 atoms, 72 k-points): from 15 s (bands at 91 k-points) to 22 s (bands at 320 k-points) on 16 vCPUs (Intel Xeon), summing to 98 s.", "r²SCAN+rVV10 single point with band energies (8 atoms, 72 k-points, bands at 1 k-point): 14 s on 4 vCPUs (Intel Xeon).", "BoltzTraP2, band interpolation and Boltzmann transport (8 atoms, 5 bands, 607 irreducible k-points): 8 s on 4 vCPUs (AMD EPYC).", "Together these used 28 vCPU-minutes."]}}